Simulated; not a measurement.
{"formula": "YZrRh2", "space_group": "P4/mmm", "property": "plasma frequency and Fermi velocity", "method": {"name": "r²SCAN", "program": "The DFT code and BoltzTraP2 26.3.1", "known_error": "In our tests on 28 metals, its plasma frequencies missed the measured ones by 13% in the median and were mostly too high, most of all in the magnets Fe and FeSn, at 1.7 and 2.6 times the measured."}, "notes": ["BoltzTraP2 interpolated the bands from 270 irreducible k-points. The sums over the Fermi surface are at 300 K, without spin–orbit coupling. The plasma frequency is Drude's, unscreened. All electrons are taken to have one mean free path λ, which isn't calculated. Correlations that make electrons heavier are left out."], "caution": "The crystal's structure or ground state is in some doubt; see the notes after the results.", "structure": {"cell": {"a": 4.789, "c": 3.265}, "sites": [["Y", "1a", 0, 0, 0], ["Zr", "1c", 0.5, 0.5, 0], ["Rh", "2e", 0, 0.5, 0.5]], "relaxed_in": "r²SCAN", "starting_structure": "a calculated one from the Alexandria database"}, "values": {"plasma_frequency_eV": 5.5, "rms_fermi_velocity_1e5_m_per_s": 5.43, "resistivity_times_mean_free_path_1e-16_ohm_m2": 9.46, "lowest_plasma_frequency_eV": 4.61, "highest_plasma_frequency_eV": 5.89, "resistivity_times_mean_free_path_along_best_axis_1e-16_ohm_m2": 8.57, "resistivity_times_mean_free_path_along_worst_axis_1e-16_ohm_m2": 11.9}, "ground_state": {"method": "r²SCAN", "program": "dft", "energy_above_hull_meV_per_atom": 67, "magnetic_order": "none"}, "notes_on_the_results": {"notes": ["The plasma frequency is 5.89 eV in the ab plane and 4.61 along c, with a root mean square of 5.50. On their own k-mesh, these sums have 0.73 states per eV and atom at the Fermi level.", "The resistivity times λ is 8.57 × 10⁻¹⁶ Ω m² in the ab plane and 11.9 along c, with a harmonic mean of 9.46.", "The remaining notes are on the crystal's structure and ground state.", "Another structure of this formula, one from Alexandria in space group P4/mmm too but with its atoms arranged differently, lies 50 meV per atom below the crystal."]}, "run_times": {"this_property": ["r²SCAN single point with band energies, 3 runs (4 atoms, 588 k-points): from 11 s (bands at 110 k-points) to 17 s (bands at 320 k-points) on 4 vCPUs (Intel Xeon), summing to 40 s.", "BoltzTraP2, band interpolation and Boltzmann transport, 2 runs (4 atoms, 6 bands): 8 s (110 irreducible k-points) and 9 s (270 irreducible k-points) on 4 vCPUs (Intel Xeon).", "Together these used 3.8 vCPU-minutes."]}}